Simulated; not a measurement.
{"formula": "InAlP2", "space_group": "I-42d", "property": "the gap and the moments in a hybrid functional", "method": {"name": "a hybrid functional, starting from the crystal as relaxed in r²SCAN", "program": "dft", "settings": {"hybrid": "r2SCANh"}, "run_in": "r²SCANh", "as_run": ["The DFT code calculated the crystal as relaxed in r²SCAN, with no atom moved, in r²SCANh, which has 10% exact exchange at every range, with the rest of exchange and correlation from r²SCAN."], "in_general": "Bands and any moments are made self-consistent in the hybrid from the ground state's magnetic order, with atoms held and without spin–orbit coupling. The less a crystal screens, the more exact exchange it needs. In our tests against 125 nonmagnetic solids' measured gaps, HSE06 was mostly nearer where PBE0 gave under 5 eV, which averaged 0.5 too wide. PBE0 was nearer above. Beyond 6.5 eV both fell short. The DFT code gives the levels and the moments, and our own scripts find the band edges among them.", "caveats": ["The real crystal is zinc blende with In and Al at random. This is an ordered model of it, of the chalcopyrite type."]}, "notes": ["The DFT code calculated the crystal as relaxed in r²SCAN, with no atom moved, in r²SCANh, which has 10% exact exchange at every range, with the rest of exchange and correlation from r²SCAN."], "values": {"band_gap_by_r²SCANh_in_eV": 2.46}, "structure": {"cell": {"a": 5.691, "c": 11.327}, "sites": [["In", "4a", 0, 0, 0], ["Al", "4b", 0, 0, 0.5], ["P", "8d", 0.2773, 0.25, 0.125]], "relaxed_in": "r²SCAN", "starting_structure": "a calculated one from the Alexandria database"}, "notes_on_the_results": {"notes": ["Band gap (r²SCANh): 2.46 eV, direct, at Γ. r²SCAN's own gap is 2.00 eV, and direct."]}, "run_times": {"this_calculation": ["r²SCANh single point with band energies (8 atoms, 75 k-points, bands at 3 k-points): 17 s on 16 vCPUs (AMD EPYC)."]}}